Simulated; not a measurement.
{"formula": "PbWO4", "space_group": "I4_1/a", "property": "the elastic constants, and the bulk, shear and Young's moduli, in a hybrid", "method": {"name": "small strains in a hybrid, starting from the crystal as relaxed in HSEsol", "program": "dft", "run_in": "HSEsol", "as_run": ["The DFT code strained the relaxed crystal in HSEsol. Its stresses are corrected for a coarse k-mesh by runs of r²SCAN."], "in_general": "The crystal is strained slightly along each independent direction, in the hybrid that relaxed it and its own magnetic order. Each cell's atoms are relaxed on a coarse k-mesh, and r²SCAN's change of stress on a fine one corrects for that, except in a magnetic or correlated insulator, or where a strain nearly closes r²SCAN's gap. The moduli are Hill's means at 0 K. The DFT code relaxes the crystal and each strained cell's atoms, and gives the stresses. Our own scripts combine them and fit the constants."}, "notes": ["The DFT code strained the relaxed crystal in HSEsol. Its stresses are corrected for a coarse k-mesh by runs of r²SCAN."], "values": {"bulk_modulus_in_GPa": 78, "shear_modulus_in_GPa": 27, "Young's_modulus_in_GPa": 72}, "structure": {"origin_choice": 2, "cell": {"a": 5.441, "c": 11.881}, "sites": [["Pb", "4a", 0, 0.25, 0.125], ["W", "4b", 0, 0.25, 0.625], ["O", "16f", 0.143, 0.0192, 0.7077]], "relaxed_in": "HSEsol", "starting_structure": "a measured one from the Crystallography Open Database"}, "notes_on_the_results": {"notes": ["Elastic constants in GPa (atoms relaxed under strains of about 1%, x along a and y in the plane of a and b): C₁₁ = 119, C₁₂ = 74.9, C₁₃ = 55.3, C₃₃ = 102, C₄₄ = 25.2, C₆₆ = 42.9, C₁₆ = −14.0.", "A polycrystal, by Hill's mean: bulk modulus 78.2 GPa, shear modulus 26.9 GPa, Young's modulus 72.5 GPa, Poisson's ratio 0.35.", "Held at the hybrid's lattice and not its own, and with its atoms relaxed, r²SCAN gives a bulk modulus of 86.0 GPa and a shear modulus of 28.3 GPa."]}, "run_times": {"this_calculation": ["r²SCAN relaxation in a fixed cell for the elastic constants, 5 runs (12 atoms, 128 k-points): from 14 s (5 steps) to 59 s (7 steps) on 16 vCPUs, summing to 2.4 min.", "HSEsol relaxation in a fixed cell for the elastic constants, 4 runs (12 atoms, 16 k-points): from 56 s (4 steps) to 96 s (6 steps) on 16 vCPUs, summing to 5.2 min.", "r²SCAN single point for the elastic constants, 8 runs (12 atoms): from 3 s (16 k-points) to 13 s (128 k-points) on 4 vCPUs (AMD EPYC), summing to 54 s.", "Together these used 2.1 vCPU-hours."]}}